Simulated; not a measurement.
{"property": "XPS core-level shifts at a defect", "host": "germanium", "formula": "Ge", "space_group": "Fd-3m", "defect": "P on a site of Ge next to an interstitial F", "symbol": "P_Ge–F_i(0)", "charge": 0, "series": ["Core-level shifts of F in germanium", "Core-level shifts of P in germanium", "Core-level shifts of the host's atoms around a guest on a site of Ge next to an interstitial F in germanium"], "method": "Every value is calculated by DFT, and not measured, in the plane-wave PAW program VASP 6.6.1. The cell has 216 sites, on the measured lattice (at 298 K, doi:10.1107/S0021889875010965), with one mean-value k-point, a cutoff of 410 eV, a finer grid for the density than usual and the PAW files F, Ge_GW and P_GW. The Ge that gets a hole has Ge_d_GW instead, whose d shell is in the valence, both with the hole and without, but not in the relaxation or the table of atoms. The start is the lowest state of this charge in an earlier search of many sites, shapes and spins, in r²SCAN and HSE06. Its relaxation is in the meta-GGA r²SCAN, as a closed shell. That state's bonds, charges and core levels are used to choose at most three atoms, within 5.5 Å of the defect. On that structure, r²SCAN, the screened hybrid HSE06 and the GGA PBEsol give each one's binding energy as the difference of two total energies (ΔSCF), without and with a whole core hole. Its electron leaves the cell, the valence electrons relax, and the atoms and the other core electrons are held. The hole has no spin, and there is no spin–orbit coupling. Such an energy holds a constant of the PAW file, so only its shift is given, from a reference in the same supercell. Our own code aligns each cell with the perfect one by its far atoms' core levels, and takes out the potential of a charged defect's images, as Kumagai and Oba's point charges (Phys. Rev. B 89, 195205) in the crystal's calculated static permittivity. Bader charges are from critic2, with the smooth valence density summed in the whole density's basins, so they can differ from all-electron ones. The warm-ups start from neutral atoms' density, which in a charged cell draws a harmless warning from VASP's mixer (BRMIX).", "definitions": "A positive shift is to a higher binding energy. It's that between two peaks of one sample, with one Fermi level, in the limit of few defects. A defect that moves the Fermi level also moves all the peaks together, which isn't counted. A charged defect's own potential is counted, with no screening by free carriers or by a nearby defect of the other sign. The initial-state part is from the Kohn–Sham core level in the ground state, and the screening part is the rest, which is negative where the electrons screen the hole better than at the reference. The final state is the one that an SCF with a closed shell reached, and there are no satellites, widths or intensities. Few atoms lie beside a dilute defect, so a shift doesn't show that its peak could be seen. A small v is a vacancy.", "lab_check": "This method missed its lab check, whose mark was a mean miss of 25%. On 36 shifts of a host's atom with one or two known bonds changed, r²SCAN's mean miss was 0.63 eV, or 56% of the measured shifts' mean size (59% in HSE06 and 52% in PBEsol). Of the 34 that were measured at 0.3 eV or more, it gave 33 the right sign and 1 almost no shift, but it gave the smaller shift of Si–H in silicon the wrong sign. All are lines of O, C, Si, Ge or As, so no metal's line was checked, and none was measured at a lone defect in a bulk crystal. They are of the same bond at a surface, at an interface or in a film, where its strain, screening and charge differ. Our shift was too large in 13 of the 14 where our defect was charged (mostly O–H), and too small in 15 of the 22 where it was neutral. On 6 shifts between two forms of a guest, mostly in heavily doped or implanted samples, r²SCAN's mean miss was 2.55 eV (89%), with every sign right. Most of that miss is from two shifts in SiO₂ between forms of opposite charge, which it made about 2.5 times too large.", "known_error": "In our tests in r²SCAN, a cell about twice as large moved 35 shifts at 16 charged defects by a mean 0.02 eV (1.5% of their mean size) and at most 0.08, and 12 shifts at 6 neutral ones by a mean 0.04 eV (6%) and at most 0.15, at a deep defect in silicon. A cutoff of 600 eV with harder PAW files for the light elements moved 20 shifts by a mean 0.01 eV (0.7%). Like atoms' core levels in the perfect cells differ by up to 0.04 eV, and mostly by under 0.01, so a shift of under 0.1 eV means little. Searching 61 defects again, with three times the random moves, found a lower state at 7 of their 183 stable charges (4%).", "notes": ["With one k-point, atoms that should be alike beside a deep defect in silicon can differ in their places and shifts, and the most shifted of them is the one given. This host's narrow gap probably gives it the same error.", "In our tests on a few gas molecules, the frozen core of this PAW file for P made P 2p shifts about 8% larger than all-electron ΔSCF's in PySCF."], "lines": [{"line": "F 1s", "atom": "F1", "which": "the defect's own F", "neighbours_in_r²SCAN": "4 Ge at 2.06 to 2.52 Å", "Bader_charge_in_r²SCAN_e": -0.83, "against": "the line of F_i(-1) in the same crystal", "shift_eV": {"r²SCAN": 0.82, "HSE06": 0.85, "PBEsol": 0.77}, "agreement_between_methods": "The three methods agree on the sign. They span 0.08 eV, or 10% of their mean size.", "parts_in_r²SCAN_eV": {"initial_state": 0.73, "screening": 0.09}, "alignment_and_images_included_in_r²SCAN_eV": 0.15, "reference_sites_in_r²SCAN": [{"neighbours": "10 Ge at 2.37 to 2.86 Å", "Bader_charge_e": -0.85}]}, {"line": "P 2p", "atom": "P2", "which": "the defect's own P", "neighbours_in_r²SCAN": "4 Ge at 2.40 to 2.62 Å", "Bader_charge_in_r²SCAN_e": -0.6, "against": "the line of P_Ge(+1) in the same crystal", "note": "With the hole in the reference the lowest empty level lies only 0.19 eV in PBEsol above the highest filled one, at this k-point. So some charge may have fallen towards that hole, or another final state may lie close by, and this shift is less sure.", "shift_eV": {"r²SCAN": -0.59, "HSE06": -0.6, "PBEsol": -0.54}, "agreement_between_methods": "The three methods agree on the sign. They span 0.06 eV, or 10% of their mean size.", "parts_in_r²SCAN_eV": {"initial_state": -0.59, "screening": 0.0}, "alignment_and_images_included_in_r²SCAN_eV": -0.14, "reference_sites_in_r²SCAN": [{"neighbours": "4 Ge at 2.42 Å", "Bader_charge_e": -0.59}]}, {"line": "Ge 2p", "atom": "Ge3", "which": "the Ge whose bonds the defect changes most, or one of several such, which is on or near a site of its own, 2.1 Å from the nearest part of the defect", "neighbours_in_r²SCAN": "1 F at 2.06 Å, 3 Ge at 2.46 Å and 1 P at 2.62 Å", "Bader_charge_in_r²SCAN_e": 0.41, "against": "the line of Ge in the perfect crystal", "shift_eV": {"r²SCAN": 0.26, "HSE06": 0.28, "PBEsol": 0.22}, "agreement_between_methods": "The three methods agree on the sign. They span 0.06 eV, or 24% of their mean size.", "parts_in_r²SCAN_eV": {"initial_state": 0.1, "screening": 0.16}, "alignment_and_images_included_in_r²SCAN_eV": 0.02, "reference_sites_in_r²SCAN": [{"neighbours": "4 Ge at 2.45 Å", "Bader_charge_e": 0.0}]}], "structure_in_r²SCAN": {"shape": "One F lies between the sites, with 4 Ge at 2.06 to 2.52 Å. One P lies on a 4-fold site of Ge, with 4 Ge at 2.40 to 2.62 Å. Those two atoms are 4.68 Å apart.", "largest_force_eV_per_Å": 0.04, "triplet_above_the_closed_shell_at_this_structure_and_k_point_eV": 0.68, "references": {"F_i(-1)": "One F lies between the sites, with 10 Ge at 2.37 to 2.86 Å.", "P_Ge(+1)": "One P lies on a 4-fold site of Ge, with 4 Ge at 2.42 Å."}, "primitive_cell_Å": ["0.0000 2.8289 -2.8289", "-2.8285 -2.8288 0.0000", "0.0000 2.8289 2.8289"], "supercell_matrix": [[3, 6, 3], [3, 0, 3], [3, 0, -3]], "nearest_image_Å": 17}, "run_times": ["r²SCAN relaxation in VASP, with core levels and a triplet's single point, 3 runs (216 to 217 atoms): 1,242 to 2,688 s each on 16 vCPUs (AMD EPYC).", "r²SCAN relaxation of the perfect cell in VASP, with core levels (216 atoms): 403 s on 16 vCPUs (AMD EPYC).", "r²SCAN single point in VASP, and its Bader charges in critic2, 4 runs (216 to 217 atoms): 897 to 1,223 s each on 16 vCPUs (AMD EPYC, Intel Xeon).", "r²SCAN single points without a core hole and with each, in VASP, from a semilocal warm-up, 5 runs (216 to 217 atoms): 1,072 to 2,235 s each on 16 vCPUs (AMD EPYC).", "HSE06 single point without a core hole, in VASP, from a semilocal warm-up, 6 runs (216 to 217 atoms): 1,335 to 3,042 s each on 16 vCPUs (AMD EPYC, Intel Xeon).", "HSE06 single point with a core hole, in VASP, from a semilocal warm-up, 6 runs (216 to 217 atoms): 1,588 to 3,865 s each on 16 vCPUs (AMD EPYC).", "PBEsol single points without a core hole and with each, in VASP, from a semilocal warm-up, 5 runs (216 to 217 atoms): 379 to 857 s each on 16 vCPUs (AMD EPYC).", "PBEsol single point without a core hole, in VASP, from a semilocal warm-up (216 atoms): 180 s on 16 vCPUs (AMD EPYC)."]}